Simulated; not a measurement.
{"formula": "BaCeI2Br2", "space_group": "C2/c", "property": "effective masses", "method": {"name": "r²SCAN+U without spin–orbit coupling or phonons, as the bare bands' conductivity masses, averaged over each edge's carriers at 300 K", "program": "The DFT code and BoltzTraP2 26.3.1", "known_error": "Our tests don't cover masses that fail their checks, or that are from a gap under 0.1 eV."}, "notes": ["Values are capped at 50 mₑ. A heavier mass is only rough, and the interpolation's noise can make it far too light.", "These masses can depend strongly on the U, and with the same U two codes differed by a quarter in one of our tests. Real carriers in such a crystal may hop as small polarons, which are left out.", "The remaining notes are on the crystal's structure and ground state.", "In our tests on UO₂, CeO₂ and CeF₃, the gap in r²SCAN+U was about 1 to 3 eV too narrow (against the measured gaps in Chen and Kaltsoyannis, J. Phys. Chem. C 126, 11426, 2022; Lukens et al., Chemical Science, 2023; and Itoh et al., Journal of Luminescence, 2009).", "r²SCAN+U can choose the wrong magnetic order, or give one to a crystal that really has none."], "caution": "Some of these results are doubtful; see the notes after them.", "structure": {"cell": {"a": 10.246, "b": 14.973, "c": 7.297, "beta": 124.58}, "sites": [["Ba", "4e", 0, 0.1259, 0.25], ["Ce", "4e", 0, 0.5002, 0.25], ["I", "8f", 0.1169, 0.3211, 0.5955], ["Br", "8f", 0.2064, 0.0535, 0.7673]], "relaxed_in": "r²SCAN+U (U = 1 eV on Ce)", "starting_structure": "a calculated one, made by putting other elements into a structure from the Materials Project or the Crystallography Open Database and relaxing it with the learned potential PET-OMat"}, "values": {"electron_mass_mₑ": null, "hole_mass_mₑ": null}, "ground_state": {"method": "r²SCAN+U", "program": "dft", "energy_above_hull_meV_per_atom": 2, "magnetic_order": "antiferromagnetic"}, "notes_on_the_results": {"notes": ["Carrier masses, by BoltzTraP2 on the DFT code's bands in r²SCAN+U without spin–orbit coupling, whose gap is 0.07 eV. They are averaged over the carriers in all of a band edge's valleys at 300 K, with one relaxation time. The figures in these notes are only a guide, and aren't given as values.", "Electrons: 16.8 mₑ along c, 610 normal to the bc plane and 2600 along b, with a harmonic mean of 48.6. Their density-of-states mass, with all bands and valleys, is 13.0 mₑ. At the edge's own wavevector, the next band of its spin lies 0.78 eV higher. Among the states within 0.1 eV of the edge, that vertical distance falls to about 0.29 eV.", "Holes: 0.48 mₑ along c, 360 normal to the bc plane and 1400 along b, with a harmonic mean of 1.43. Their density-of-states mass, with all bands and valleys, is 6.48 mₑ. At the edge's own wavevector, the next band of its spin lies 0.99 eV lower. Among the states within 0.1 eV of the edge, that vertical distance falls to about 0.79 eV.", "The magnetic cell is twice as large as the crystal's primitive cell. That folds the bands, so the next band can be the same one, brought from another wavevector.", "With a gap under 0.1 eV the masses are unsure, since a slight error in the levels could close it, or change a light mass greatly.", "The remaining notes are on the crystal's structure and ground state.", "One compound that might be among its lowest competing phases, Ba₉Ce₆Br₃₄ (structure by analogy, space group I4/m, with 49 atoms in its primitive cell), went uncalculated, so the energy above the hull may be too low.", "The ground state's band edges weren't searched for again with spin–orbit coupling, so its gap with that may be too wide."]}, "run_times": {"this_property": ["r²SCAN+U single point with band energies, 5 runs (24 atoms, 144 k-points, spin-polarised): from 13 min (bands at 38 k-points) to 29 min (bands at 272 k-points) on 16 vCPUs (Intel Xeon), summing to 1.7 h.", "BoltzTraP2, band interpolation and Boltzmann transport (24 atoms, 6 bands, 566 irreducible k-points): 5 s on 4 vCPUs (AMD EPYC).", "Together these used 28 vCPU-hours."]}}